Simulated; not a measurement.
{"formula": "Mn2FePt5", "space_group": "Cmmm", "property": "relaxed structure and formation energy", "method": {"name": "r²SCAN", "program": "our DFT code", "known_error": "On magnetic metals in our tests, it missed measured formation enthalpies by 0.08 eV per atom and volumes by 2% on average. Its competing phases and elements may have used any of our builds. Put on one zero, their energies agreed within 0.13 meV per atom in nine of ten, but about one magnetic run in fifty ended in another state."}, "notes": ["A learned potential took the relaxation's first steps, and DFT finished it. No distortion of lower symmetry was looked for, except any that an order of spins or orbitals brings, so the crystal may be unstable against one.", "The values with spin–orbit coupling rest on a further run, with no atom moved and the spins started along c. All the others leave it out. In our tests on six compounds, our DFT code and VASP differed by 0.01 eV per atom on average in the coupling's effect on the formation energy.", "The hull is built from a list of measured and predicted phases of these elements, in the same method. Most of those were relaxed by a learned potential and then loosely by DFT, which in a few left the potential's cell as it was.", "In our tests the cohesive energies of 22 transition metals missed by 0.4 eV per atom on average, and a compound carries its elements' errors in proportion.", "The states at the Fermi level are averaged over about 0.1 eV.", "A label such as Pt1 counts that element's sites, in the structure's order.", "The formation energy is relative to antiferromagnetic δ-Mn (lower in r²SCAN than its usual form), ferromagnetic bcc Fe and fcc Pt.", "Our list of phases has no other structure of this formula, so none was compared.", "r²SCAN puts the magnetic metals Cr, Fe and Co too low in energy beside many of their compounds, so one that has been made can seem unstable, most of all where that element is among its competing phases. In our tests, the formation energies of CoSb, Co₂P, Zr₂Co, HfCo₂, FeGe, FeSi and Cr₃Si lay about 0.1 to 0.2 eV per atom above measured ones, but those of Pt's alloys with Cr or Fe (CrPt₃, FePt, FePt₃ and Fe₃Pt) lay about as far below.", "r²SCAN can give a metal moments that are too large, or that the real one lacks, and can choose the wrong order."], "structure": {"cell": {"a": 7.552, "b": 7.927, "c": 3.928}, "sites": [["Mn", "4i", 0, 0.2364, 0], ["Fe", "2c", 0.5, 0, 0.5], ["Pt", "2d", 0, 0, 0.5], ["Pt", "4f", 0.25, 0.25, 0.5], ["Pt", "4g", 0.272, 0, 0]], "relaxed_in": "r²SCAN", "before_relaxation": {"source": "a calculated one from the Open Quantum Materials Database", "space_group": "Cmmm", "cell": {"a": 7.518, "b": 8.002, "c": 3.967}, "sites": [["Mn", "4i", 0, 0.2314, 0], ["Fe", "2c", 0.5, 0, 0.5], ["Pt", "2d", 0, 0, 0.5], ["Pt", "4f", 0.25, 0.25, 0.5], ["Pt", "4g", 0.2742, 0, 0]]}}, "values": {"formation_energy_eV_per_atom": -0.524, "energy_above_hull_meV_per_atom": 12, "cohesive_energy_eV_per_atom": 5.46, "band_gap_eV": 0.0, "states_at_fermi_level_per_eV_per_atom": 0.42, "unenhanced_sommerfeld_coefficient_mJ_per_K2_per_mol_of_atoms": 0.99, "density_g_per_cm3": 16.12, "volume_Å3_per_atom": 14.7, "magnetic_order": "ferrimagnetic", "kind_of_order_is_decided_in_this_method": true, "net_moment_μB_per_formula_unit": 4.59, "formation_energy_with_spin_orbit_eV_per_atom": -0.501, "band_gap_with_spin_orbit_eV": 0.0, "states_at_fermi_level_with_spin_orbit_per_eV_per_atom": 0.44, "dimensions_of_bonding": 3, "is_polar": false, "nearest_neighbours_Å": {"Fe–Pt": 2.61, "Mn–Pt": 2.71}, "neighbours": {"Mn": "10 Pt (4 at 2.71, 4 at 2.73 and 2 at 2.78 Å) and 2 Fe at 2.87 Å [cuboctahedron]", "Fe": "8 Pt (4 at 2.61 and 4 at 2.74 Å) and 4 Mn at 2.87 Å [cuboctahedron]", "Pt1": "4 Mn at 2.71 Å and 8 Pt (4 at 2.74 and 4 at 2.84 Å) [cuboctahedron]", "Pt2": "4 Mn at 2.73 Å, 2 Fe at 2.74 Å and 6 Pt (2 at 2.74 and 4 at 2.79 Å) [cuboctahedron]", "Pt3": "2 Fe at 2.61 Å, 4 Mn (2 at 2.71 and 2 at 2.78 Å) and 6 Pt (4 at 2.79 and 2 at 2.84 Å) [cuboctahedron]"}, "shortest_distances_of_other_pairs_Å": {"Mn–Mn": 3.75, "Fe–Fe": 3.93}, "lowest_mixture_of_other_formulas": [{"formula": "Mn3Pt5", "space_group": "Cmmm", "share_of_atoms": 0.571, "formation_energy_eV_per_atom": -0.642, "structure_is_by_analogy": true}, {"formula": "FePt", "space_group": "P4/mmm", "share_of_atoms": 0.214, "formation_energy_eV_per_atom": -0.341, "structure_is_from": "the Materials Project"}, {"formula": "Mn2FePt9", "space_group": "P4/mmm", "share_of_atoms": 0.214, "formation_energy_eV_per_atom": -0.449, "structure_is_from": "Alexandria"}], "energy_above_that_mixture_meV_per_atom": 12}, "run_times": {"relaxation_and_ground_state": ["The learned potential PET-OMat, first guess at the structure, which DFT may not use (8 atoms): 9 s on 4 vCPUs (AMD EPYC).", "Our DFT code, r²SCAN single point, 7 runs (8 atoms, spin-polarised): from 13 s (72 k-points) to 26 s (360 k-points, light settings) on 4 vCPUs (AMD EPYC), summing to 2.2 min.", "Our DFT code, r²SCAN single point, 14 runs (spin-polarised): from 8 s (16 atoms, 180 k-points, light settings) to 27 s (16 atoms, 192 k-points, light settings) on 16 vCPUs (AMD EPYC), summing to 4.0 min.", "Our DFT code, r²SCAN relaxation, 5 runs (spin-polarised): from 14 s (8 atoms, 300 k-points, 5 steps) to 44 s (16 atoms, 168 k-points, 5 steps) on 16 vCPUs (AMD EPYC), summing to 2.1 min.", "Our DFT code, r²SCAN single point with band energies (8 atoms, 792 k-points, bands at 283 k-points, spin-polarised): 18 s on 16 vCPUs (AMD EPYC).", "Our DFT code, r²SCAN single point with density of states (8 atoms, 192 k-points, 1,536-point k-mesh for the density of states, spin-polarised): 15 s on 16 vCPUs (AMD EPYC).", "Our DFT code, r²SCAN+SOC single point with density of states (8 atoms, 192 k-points, 1,536-point k-mesh for the density of states): 44 s on 16 vCPUs (AMD EPYC).", "Together these used 2.1 vCPU-hours."]}}